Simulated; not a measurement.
{"formula": "Sc6Ge2SbSe3", "space_group": "C2/m", "property": "electric field gradients and quadrupole couplings", "method": {"name": "r²SCAN", "program": "dft", "known_error": "In our tests on 74 crystals, 83 quadrupole couplings of various elements lay typically 10% from the measured ones, and within 25% four times in five, though small ones can be far off."}, "notes": ["The gradients are for atoms at rest. Vzz is the tensor's principal value of largest size. A coupling is the size of eQVzz/h, for the isotope's tabulated quadrupole moment Q (Stone, IAEA, INDC(NDS)-0833, 2021). A site's number counts its element's sites in the structure's order.", "Spin–orbit coupling is left out, which can move the gradients at and beside Sb. In our tests it moved some heavy elements' by next to nothing, and Bi's in Bi₂Se₃ by over half."], "caution": "Some of these results are doubtful; see the notes after them.", "values": {"sites": {"Sc1": {"Vzz_1e21_V_per_m2": 0.4, "asymmetry": 0.21, "isotope": "45Sc", "quadrupole_coupling_size_MHz": 2.13, "highest_NQR_line_MHz": 0.454}, "Sc2": {"Vzz_1e21_V_per_m2": -0.26, "asymmetry": 0.83, "isotope": "45Sc", "quadrupole_coupling_size_MHz": 1.36, "highest_NQR_line_MHz": 0.27}, "Sc3": {"Vzz_1e21_V_per_m2": -0.27, "asymmetry": 0.32, "isotope": "45Sc", "quadrupole_coupling_size_MHz": 1.43, "highest_NQR_line_MHz": 0.303}, "Ge": {"Vzz_1e21_V_per_m2": -0.74, "asymmetry": 0.4, "isotope": "73Ge", "quadrupole_coupling_size_MHz": 3.5, "highest_NQR_line_MHz": 0.575}, "Sb": {"Vzz_1e21_V_per_m2": 0.8, "asymmetry": 0.41, "Vzz_axis": "along b", "isotope": "121Sb", "quadrupole_coupling_size_MHz": 10.5, "highest_NQR_line_MHz": 3.06}, "Se1": {"Vzz_1e21_V_per_m2": -1.87, "asymmetry": 0.11}, "Se2": {"Vzz_1e21_V_per_m2": -1.46, "asymmetry": 0.39}}}, "structure": {"cell": {"a": 17.185, "b": 3.926, "c": 7.911, "beta": 103.54}, "sites": [["Sc", "4i", 0.1711, 0, 0.5761], ["Sc", "4i", 0.1712, 0, 0.1008], ["Sc", "4i", 0.4938, 0, 0.7381], ["Ge", "4i", 0.3328, 0, 0.6649], ["Sb", "2a", 0, 0, 0], ["Se", "2c", 0, 0, 0.5], ["Se", "4i", 0.3352, 0, 0.1664]], "relaxed_in": "r²SCAN", "starting_structure": "a calculated one from the Alexandria database"}, "ground_state": {"method": "r²SCAN", "program": "dft", "energy_above_hull_meV_per_atom": 18, "magnetic_order": "none"}, "notes_on_the_results": {"notes": ["At Sb, a coarser mesh of k-points changes the gradient by 12%.", "By Löwdin's projections, Sb's p orbital along the axis of Vzz holds 1.34 electrons, and the two across it 1.36 each on average. These counts move charge from anions to cations, so they compare only between sites with like neighbours, and to about 0.03 electron. In our tests an imbalance of under 0.2 electron followed the gradient poorly.", "At Sc1, Sc2, Sc3, Ge, Se1 and Se2, a coarser mesh of k-points may change the gradient by up to a quarter, or by 0.04 × 10²¹ V/m² where it is small.", "Where the asymmetry is near 1, Vzz's sign and axis say little."]}, "run_times": {"this_property": ["r²SCAN single point with electric field gradients, 2 runs (12 atoms): 18 s (405 k-points) and 27 s (756 k-points) on 16 vCPUs (AMD EPYC).", "r²SCAN single point (12 atoms, 405 k-points): 25 s on 16 vCPUs (AMD EPYC).", "Together these used 19 vCPU-minutes."]}}